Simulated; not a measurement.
{"formula": "GeP3", "space_group": "R-3m", "property": "orbital make-up of the electronic states", "method": {"name": "r²SCAN, with Löwdin's projections of the states", "program": "our DFT code", "known_error": "In our tests on 61 crystals, our DFT code and VASP agreed within 0.05 eV on a centre and 1 point on a share nine times in ten, but another choice of orbitals often changes a share by 10 to 60% of itself, and typically moves a centre by 0.1 eV, or by 0.3 for an early metal's d and 0.7 for a metal's p."}, "notes": ["Our DFT code projects the states on free atoms' orbitals, made orthogonal by Löwdin's method, and our own script averages over energy, so counts and shares are approximate.", "A shell's centre is the mean energy of the middle 80% of its filled states, over all its element's atoms, and its marks are the means around their 10% and 90% points. Its count includes its share of the bonds, so a formally empty shell has one too.", "Energies are from the Fermi level, and states are counted down to −17 eV. A shell may have gaps between its marks, so its centre is a mean and needn't be a level. Weight in a distant band can pull a mark far out, and the centre too.", "Densities of states are of both spins, and are converged to about 5%, except beside narrow peaks and in dips. Those at the Fermi level are averaged over about 0.1 eV, so beside a steep edge they take in its tail.", "The rest of the states lies in shells that aren't named, such as most elements' outer s, or in no orbital, as between the atoms."], "structure": {"cell": {"a": 7.065, "c": 10.092}, "sites": [["Ge", "6c", 0, 0, 0.2362], ["P", "18h", 0.1589, 0.8411, 0.5526]], "relaxed_in": "r²SCAN", "starting_structure": "a measured one from the Crystallography Open Database"}, "values": {"filled_shells": {"Ge 4s": {"electrons_per_atom": 1.6, "centre_eV": -8.27, "lower_mark_eV": -12.5, "upper_mark_eV": -2.1}, "Ge 4p": {"electrons_per_atom": 2.4, "centre_eV": -4.62, "lower_mark_eV": -11.8, "upper_mark_eV": -1.4}, "P 3p": {"electrons_per_atom": 3.3, "centre_eV": -4.64, "lower_mark_eV": -10.5, "upper_mark_eV": -1.6}}, "states_at_the_fermi_level_per_eV_per_atom": 0.2, "mean_states_per_eV_per_atom_in_ranges_from_the_fermi_level": {"−1.5 to 0 eV": 0.22, "−0.3 to 0 eV": 0.19, "0 to 0.3 eV": 0.22, "0 to 1.5 eV": 0.19}, "shares_at_the_fermi_level_percent": {"P 3p": 51, "Ge 4p": 23, "Ge 4s": 14, "the rest": 13}, "states_at_the_fermi_level_per_eV_per_atom_of_its_element": {"Ge 4s": 0.11, "Ge 4p": 0.18, "P 3p": 0.13}}, "ground_state": {"method": "r²SCAN", "program": "our DFT code", "energy_above_hull_meV_per_atom": 50, "magnetic_order": "none"}, "notes_on_the_results": {"notes": ["Within 1.5 eV of the Fermi level the density of states, per eV and atom and averaged over about 0.1 eV, is highest (0.43) at the lower end of that range. Within 1.5 eV of the Fermi level it is lowest (0.16) at +1.25 eV."]}, "run_times": {"this_property": ["Our DFT code, r²SCAN single point with density of states (8 atoms, 7×7×7 k-mesh, 13×13×13 k-mesh for the density of states): 7 s on 16 vCPUs (AMD EPYC)."]}}